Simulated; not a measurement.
{"formula": "CaAgGa2", "space_group": "Pnma", "property": "relaxed structure and formation energy", "method": {"name": "r²SCAN", "program": "dft", "known_error": "On alloys and other crystals with few anions or none in our tests, it missed measured formation enthalpies by 0.05 eV per atom and volumes by 1.5% on average. Its competing phases and elements may have used any of our builds. Put on one zero, their energies agreed within 0.13 meV per atom in nine of ten, but about one magnetic run in fifty ended in another state."}, "notes": ["A learned potential took the relaxation's first steps, and DFT finished it. No distortion of lower symmetry was looked for, except any that an order of spins or orbitals brings, so the crystal may be unstable against one.", "The hull is built from a list of measured and predicted phases of these elements, in the same method. Most of those were relaxed by a learned potential and then loosely by DFT, which in a few left the potential's cell as it was.", "In our tests the cohesive energies of 22 transition metals missed by 0.4 eV per atom on average, and a compound carries its elements' errors in proportion.", "The states at the Fermi level are averaged over about 0.1 eV.", "A label such as Ga1 counts that element's sites, in the structure's order.", "The formation energy is relative to fcc Ca, fcc Ag and α-Ga."], "caution": "Some of these results are doubtful; see the notes after them.", "values": {"formation_energy_eV_per_atom": -0.449, "energy_above_hull_meV_per_atom": 2, "cohesive_energy_eV_per_atom": 3.11, "band_gap_eV": 0.0, "states_at_fermi_level_per_eV_per_atom": 0.34, "unenhanced_sommerfeld_coefficient_mJ_per_K2_per_mol_of_atoms": 0.8, "density_g_per_cm3": 6.03, "volume_Å3_per_atom": 19.78, "magnetic_order": "none", "dimensions_of_bonding": 3, "is_polar": false, "nearest_neighbours_Å": {"Ga–Ga": 2.63, "Ag–Ga": 2.73, "Ca–Ga": 3.03}, "neighbours": {"Ca": "9 Ga at 3.03 to 3.50 Å and 5 Ag (2 at 3.20, 1 at 3.29 and 2 at 3.45 Å)", "Ag": "5 Ga (2 at 2.73, 1 at 2.78 and 2 at 2.86 Å), 2 Ag at 3.06 Å and 5 Ca (2 at 3.20, 1 at 3.29 and 2 at 3.45 Å) [distorted cuboctahedron]", "Ga1": "3 Ga (2 at 2.63 and 1 at 2.74 Å), 2 Ag at 2.73 and 2.78 Å and 5 Ca (2 at 3.03, 2 at 3.19 and 1 at 3.50 Å)", "Ga2": "3 Ga (2 at 2.63 and 1 at 2.74 Å), 3 Ag (1 at 2.73 and 2 at 2.86 Å) and 4 Ca (3 at 3.07 and 1 at 3.38 Å)"}, "shortest_distances_of_other_pairs_Å": {"Ca–Ca": 3.85}, "lowest_mixture_of_other_formulas": [{"formula": "CaGa2", "space_group": "P6_3/mmc", "share_of_atoms": 0.75, "formation_energy_eV_per_atom": -0.601, "structure_is_from": "the Materials Project"}, {"formula": "Ag", "share_of_atoms": 0.25}], "energy_above_that_mixture_meV_per_atom": 2}, "structure": {"cell": {"a": 7.019, "b": 4.321, "c": 10.433}, "sites": [["Ca", "4c", 0.2257, 0.25, 0.1741], ["Ag", "4c", 0.4577, 0.25, 0.9004], ["Ga", "4c", 0.0749, 0.25, 0.8545], ["Ga", "4c", 0.2911, 0.25, 0.4654]], "relaxed_in": "r²SCAN", "before_relaxation": {"source": "a guess, made by putting other elements into another crystal's structure, and relaxing or resizing it with learned potentials", "space_group": "Pnma", "cell": {"a": 6.936, "b": 4.378, "c": 10.388}, "sites": [["Ca", "4c", 0.2226, 0.25, 0.1732], ["Ag", "4c", 0.4608, 0.25, 0.9018], ["Ga", "4c", 0.0789, 0.25, 0.8524], ["Ga", "4c", 0.2943, 0.25, 0.4657]]}}, "notes_on_the_results": {"notes": ["Learned potentials relaxed some other structures of this formula and put them higher, and DFT didn't calculate them, so one may still be lower. The nearest is in space group Cmcm, and is estimated to lie about 25 meV per atom higher.", "The relaxed crystal is itself among the listed phases, one built by analogy with a form of LiCaGa₂.", "No moments survive from a start with parallel spins."]}, "run_times": {"relaxation_and_ground_state": ["The learned potential PET-MAD, first guess at the structure, which DFT may not use (16 atoms): 10 s on 4 vCPUs (Intel Xeon).", "r²SCAN single point, 2 runs (16 atoms): 13 s (96 k-points, light settings) and 17 s (36 k-points, spin-polarised) on 4 vCPUs (AMD EPYC).", "r²SCAN single point, 2 runs (16 atoms): 9 s (96 k-points, spin-polarised, light settings) and 17 s (288 k-points) on 16 vCPUs (AMD EPYC).", "r²SCAN relaxation, 2 runs (16 atoms): 17 s (126 k-points, 5 steps) and 29 s (288 k-points, 6 steps) on 16 vCPUs (AMD EPYC).", "r²SCAN single point with band energies (16 atoms, 144 k-points, bands at 150 k-points): 27 s on 16 vCPUs (AMD EPYC).", "Together these used 29 vCPU-minutes."]}}